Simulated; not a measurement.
{"series": "Monolayers of SnS's type, with X and Se above, Sn and S below", "what_changes": "the element X", "about": "These values are gathered from the members' own records, and the series may have further members that aren't given here. A pair of members is compared in the methods that have both. The methods disagree on it if two put it in opposite orders, each by more than any stated margin, and it's otherwise too close to tell if one is within that margin. Signs are counted likewise. A percentage is null where the mean size is within the margin. Agreement between methods doesn't show that they're right.", "quantities": [{"quantity": "the size of the polarisation along x, in pC/m", "methods_and_checks": ["Plane-wave PAW DFT in VASP, for free-standing layers with static nuclei, each in its method's own structure. Any values in HSE06 or the RPA are instead single points on the r²SCAN+rVV10 structures. Each layer's type of structure is assumed, and it may never have been made in that form. The layer has two puckered planes, in a rectangular cell of 4 atoms. Its polar shift is the metals' along x (armchair), against the chalcogens that they face across the layer. The barrier is the top of the path over the polar form, with that form's lattice held. A free lattice could instead turn its polar axis by way of the form with the shift along the diagonal, which lies far lower. Polarisations, energies and gaps weren't checked against measurements. r²SCAN+rVV10's polar displacements are 21% off those measured in bulk crystals."], "members": [{"member": "SnGeSSe (Ge and Se above, Sn and S below)", "note": "In PBEsol and LDA its energies are single points with 20×20 k-points, which is finer than in most cases.", "r²SCAN+rVV10": 422.0, "r²SCAN": 452.0, "PBEsol": 235.0, "LDA": 230.0, "HSE06": 419.0}, {"member": "SnSiSSe (Si and Se above, Sn and S below)", "note": "In r²SCAN+rVV10, r²SCAN, PBEsol and LDA another form lies lower. In PBEsol and LDA its energies are single points with 20×20 k-points, which is finer than in most cases. Its own record lists a doubt.", "r²SCAN+rVV10": 500.0, "r²SCAN": 513.0, "PBEsol": 313.0, "LDA": 308.0, "HSE06": 497.0}], "agreement": {"margin": 2.0, "all methods": {"on_each_member's_sign": {"agree": 2, "disagree": 0}, "on_each_pair's_order": {"agree": 1, "disagree": 0}}, "r²SCAN against r²SCAN+rVV10": {"on_each_member's_sign": {"agree": 2, "disagree": 0}, "on_each_pair's_order": {"agree": 1, "disagree": 0}, "mean_difference": 21.5, "mean_absolute_difference_as_percent_of_the_mean_size": 4.7, "mean_absolute_difference_in_changes_between_members_as_percent_of_their_mean_size": 21.8}, "PBEsol against r²SCAN+rVV10": {"on_each_member's_sign": {"agree": 2, "disagree": 0}, "on_each_pair's_order": {"agree": 1, "disagree": 0}, "mean_difference": -187.0, "mean_absolute_difference_as_percent_of_the_mean_size": 40.6, "mean_absolute_difference_in_changes_between_members_as_percent_of_their_mean_size": 0.0}, "LDA against r²SCAN+rVV10": {"on_each_member's_sign": {"agree": 2, "disagree": 0}, "on_each_pair's_order": {"agree": 1, "disagree": 0}, "mean_difference": -192.0, "mean_absolute_difference_as_percent_of_the_mean_size": 41.6, "mean_absolute_difference_in_changes_between_members_as_percent_of_their_mean_size": 0.0}, "HSE06 against r²SCAN+rVV10": {"on_each_member's_sign": {"agree": 2, "disagree": 0}, "on_each_pair's_order": {"agree": 1, "disagree": 0}, "mean_difference": -3.0, "mean_absolute_difference_as_percent_of_the_mean_size": 0.7, "mean_absolute_difference_in_changes_between_members_as_percent_of_their_mean_size": 0.0}}}, {"quantity": "the barrier to uniform reversal with the lattice held, in meV per cell", "methods_and_checks": ["Plane-wave PAW DFT in VASP, for free-standing layers with static nuclei, each in its method's own structure. Any values in HSE06 or the RPA are instead single points on the r²SCAN+rVV10 structures. Each layer's type of structure is assumed, and it may never have been made in that form. The layer has two puckered planes, in a rectangular cell of 4 atoms. Its polar shift is the metals' along x (armchair), against the chalcogens that they face across the layer. The barrier is the top of the path over the polar form, with that form's lattice held. A free lattice could instead turn its polar axis by way of the form with the shift along the diagonal, which lies far lower. Polarisations, energies and gaps weren't checked against measurements. r²SCAN+rVV10's polar displacements are 21% off those measured in bulk crystals."], "members": [{"member": "SnGeSSe (Ge and Se above, Sn and S below)", "note": "In PBEsol and LDA its energies are single points with 20×20 k-points, which is finer than in most cases.", "r²SCAN+rVV10": 253.68, "r²SCAN": 356.66, "PBEsol": 15.88, "LDA": 12.75, "HSE06": 237.52}, {"member": "SnSiSSe (Si and Se above, Sn and S below)", "note": "In r²SCAN+rVV10, r²SCAN, PBEsol and LDA another form lies lower. In PBEsol and LDA its energies are single points with 20×20 k-points, which is finer than in most cases. Its own record lists a doubt.", "r²SCAN+rVV10": 538.82, "r²SCAN": 637.37, "PBEsol": 55.81, "LDA": 46.38, "HSE06": 545.77}], "agreement": {"margin": 0.5, "all methods": {"on_each_member's_sign": {"agree": 2, "disagree": 0}, "on_each_pair's_order": {"agree": 1, "disagree": 0}}, "r²SCAN against r²SCAN+rVV10": {"on_each_member's_sign": {"agree": 2, "disagree": 0}, "on_each_pair's_order": {"agree": 1, "disagree": 0}, "mean_difference": 101.0, "mean_absolute_difference_as_percent_of_the_mean_size": 25.4, "mean_absolute_difference_in_changes_between_members_as_percent_of_their_mean_size": 1.6}, "PBEsol against r²SCAN+rVV10": {"on_each_member's_sign": {"agree": 2, "disagree": 0}, "on_each_pair's_order": {"agree": 1, "disagree": 0}, "mean_difference": -360.0, "mean_absolute_difference_as_percent_of_the_mean_size": 91.0, "mean_absolute_difference_in_changes_between_members_as_percent_of_their_mean_size": 86.0}, "LDA against r²SCAN+rVV10": {"on_each_member's_sign": {"agree": 2, "disagree": 0}, "on_each_pair's_order": {"agree": 1, "disagree": 0}, "mean_difference": -367.0, "mean_absolute_difference_as_percent_of_the_mean_size": 92.5, "mean_absolute_difference_in_changes_between_members_as_percent_of_their_mean_size": 88.2}, "HSE06 against r²SCAN+rVV10": {"on_each_member's_sign": {"agree": 2, "disagree": 0}, "on_each_pair's_order": {"agree": 1, "disagree": 0}, "mean_difference": -4.61, "mean_absolute_difference_as_percent_of_the_mean_size": 2.9, "mean_absolute_difference_in_changes_between_members_as_percent_of_their_mean_size": 8.1}}}, {"quantity": "the energy with no polar shift over the polar form's, on that form's lattice, in meV per cell", "methods_and_checks": ["Plane-wave PAW DFT in VASP, for free-standing layers with static nuclei, each in its method's own structure. Any values in HSE06 or the RPA are instead single points on the r²SCAN+rVV10 structures. Each layer's type of structure is assumed, and it may never have been made in that form. The layer has two puckered planes, in a rectangular cell of 4 atoms. Its polar shift is the metals' along x (armchair), against the chalcogens that they face across the layer. The barrier is the top of the path over the polar form, with that form's lattice held. A free lattice could instead turn its polar axis by way of the form with the shift along the diagonal, which lies far lower. Polarisations, energies and gaps weren't checked against measurements. r²SCAN+rVV10's polar displacements are 21% off those measured in bulk crystals."], "members": [{"member": "SnGeSSe (Ge and Se above, Sn and S below)", "note": "In PBEsol and LDA its energies are single points with 20×20 k-points, which is finer than in most cases.", "r²SCAN+rVV10": 312.35, "r²SCAN": 465.92, "PBEsol": 21.25, "LDA": 17.34, "HSE06": 291.77}, {"member": "SnSiSSe (Si and Se above, Sn and S below)", "note": "In r²SCAN+rVV10, r²SCAN, PBEsol and LDA another form lies lower. In PBEsol and LDA its energies are single points with 20×20 k-points, which is finer than in most cases. Its own record lists a doubt.", "r²SCAN+rVV10": 618.72, "r²SCAN": 769.64, "PBEsol": 72.79, "LDA": 60.93, "HSE06": 647.84}], "agreement": {"margin": 0.5, "all methods": {"on_each_member's_sign": {"agree": 2, "disagree": 0}, "on_each_pair's_order": {"agree": 1, "disagree": 0}}, "r²SCAN against r²SCAN+rVV10": {"on_each_member's_sign": {"agree": 2, "disagree": 0}, "on_each_pair's_order": {"agree": 1, "disagree": 0}, "mean_difference": 152.0, "mean_absolute_difference_as_percent_of_the_mean_size": 32.7, "mean_absolute_difference_in_changes_between_members_as_percent_of_their_mean_size": 0.9}, "PBEsol against r²SCAN+rVV10": {"on_each_member's_sign": {"agree": 2, "disagree": 0}, "on_each_pair's_order": {"agree": 1, "disagree": 0}, "mean_difference": -419.0, "mean_absolute_difference_as_percent_of_the_mean_size": 89.9, "mean_absolute_difference_in_changes_between_members_as_percent_of_their_mean_size": 83.2}, "LDA against r²SCAN+rVV10": {"on_each_member's_sign": {"agree": 2, "disagree": 0}, "on_each_pair's_order": {"agree": 1, "disagree": 0}, "mean_difference": -426.0, "mean_absolute_difference_as_percent_of_the_mean_size": 91.6, "mean_absolute_difference_in_changes_between_members_as_percent_of_their_mean_size": 85.8}, "HSE06 against r²SCAN+rVV10": {"on_each_member's_sign": {"agree": 2, "disagree": 0}, "on_each_pair's_order": {"agree": 1, "disagree": 0}, "mean_difference": 4.27, "mean_absolute_difference_as_percent_of_the_mean_size": 5.3, "mean_absolute_difference_in_changes_between_members_as_percent_of_their_mean_size": 16.2}}}, {"quantity": "the polar shift along x, in Å", "methods_and_checks": ["Plane-wave PAW DFT in VASP, for free-standing layers with static nuclei, each in its method's own structure. Any values in HSE06 or the RPA are instead single points on the r²SCAN+rVV10 structures. Each layer's type of structure is assumed, and it may never have been made in that form. The layer has two puckered planes, in a rectangular cell of 4 atoms. Its polar shift is the metals' along x (armchair), against the chalcogens that they face across the layer. The barrier is the top of the path over the polar form, with that form's lattice held. A free lattice could instead turn its polar axis by way of the form with the shift along the diagonal, which lies far lower. Polarisations, energies and gaps weren't checked against measurements. r²SCAN+rVV10's polar displacements are 21% off those measured in bulk crystals."], "members": [{"member": "SnGeSSe (Ge and Se above, Sn and S below)", "note": "In PBEsol and LDA its energies are single points with 20×20 k-points, which is finer than in most cases.", "r²SCAN+rVV10": 0.508, "r²SCAN": 0.585, "PBEsol": 0.227, "LDA": 0.211}, {"member": "SnSiSSe (Si and Se above, Sn and S below)", "note": "In r²SCAN+rVV10, r²SCAN, PBEsol and LDA another form lies lower. In PBEsol and LDA its energies are single points with 20×20 k-points, which is finer than in most cases. Its own record lists a doubt.", "r²SCAN+rVV10": 0.626, "r²SCAN": 0.687, "PBEsol": 0.298, "LDA": 0.281}], "agreement": {"margin": 0.01, "all methods": {"on_each_member's_sign": {"agree": 2, "disagree": 0}, "on_each_pair's_order": {"agree": 1, "disagree": 0}}, "r²SCAN against r²SCAN+rVV10": {"on_each_member's_sign": {"agree": 2, "disagree": 0}, "on_each_pair's_order": {"agree": 1, "disagree": 0}, "mean_difference": 0.069, "mean_absolute_difference_as_percent_of_the_mean_size": 12.2, "mean_absolute_difference_in_changes_between_members_as_percent_of_their_mean_size": 13.6}, "PBEsol against r²SCAN+rVV10": {"on_each_member's_sign": {"agree": 2, "disagree": 0}, "on_each_pair's_order": {"agree": 1, "disagree": 0}, "mean_difference": -0.304, "mean_absolute_difference_as_percent_of_the_mean_size": 53.7, "mean_absolute_difference_in_changes_between_members_as_percent_of_their_mean_size": 39.8}, "LDA against r²SCAN+rVV10": {"on_each_member's_sign": {"agree": 2, "disagree": 0}, "on_each_pair's_order": {"agree": 1, "disagree": 0}, "mean_difference": -0.321, "mean_absolute_difference_as_percent_of_the_mean_size": 56.6, "mean_absolute_difference_in_changes_between_members_as_percent_of_their_mean_size": 40.7}}}, {"quantity": "the gap, in eV", "methods_and_checks": ["Plane-wave PAW DFT in VASP, for free-standing layers with static nuclei, each in its method's own structure. Any values in HSE06 or the RPA are instead single points on the r²SCAN+rVV10 structures. Each layer's type of structure is assumed, and it may never have been made in that form. The layer has two puckered planes, in a rectangular cell of 4 atoms. Its polar shift is the metals' along x (armchair), against the chalcogens that they face across the layer. The barrier is the top of the path over the polar form, with that form's lattice held. A free lattice could instead turn its polar axis by way of the form with the shift along the diagonal, which lies far lower. Polarisations, energies and gaps weren't checked against measurements. r²SCAN+rVV10's polar displacements are 21% off those measured in bulk crystals."], "members": [{"member": "SnGeSSe (Ge and Se above, Sn and S below)", "note": "In PBEsol and LDA its energies are single points with 20×20 k-points, which is finer than in most cases.", "r²SCAN+rVV10": 1.561, "r²SCAN": 1.706, "PBEsol": 0.989, "PBEsol with spin–orbit coupling": 0.914, "LDA": 0.939, "HSE06": 1.852}, {"member": "SnSiSSe (Si and Se above, Sn and S below)", "note": "In r²SCAN+rVV10, r²SCAN, PBEsol and LDA another form lies lower. In PBEsol and LDA its energies are single points with 20×20 k-points, which is finer than in most cases. Its own record lists a doubt.", "r²SCAN+rVV10": 1.103, "r²SCAN": 1.253, "PBEsol": 0.582, "PBEsol with spin–orbit coupling": 0.52, "LDA": 0.555, "HSE06": 1.421}], "agreement": {"margin": 0.02, "all methods": {"on_each_member's_sign": {"agree": 2, "disagree": 0}, "on_each_pair's_order": {"agree": 1, "disagree": 0}}, "r²SCAN against r²SCAN+rVV10": {"on_each_member's_sign": {"agree": 2, "disagree": 0}, "on_each_pair's_order": {"agree": 1, "disagree": 0}, "mean_difference": 0.147, "mean_absolute_difference_as_percent_of_the_mean_size": 11.1, "mean_absolute_difference_in_changes_between_members_as_percent_of_their_mean_size": 1.1}, "PBEsol against r²SCAN+rVV10": {"on_each_member's_sign": {"agree": 2, "disagree": 0}, "on_each_pair's_order": {"agree": 1, "disagree": 0}, "mean_difference": -0.546, "mean_absolute_difference_as_percent_of_the_mean_size": 41.0, "mean_absolute_difference_in_changes_between_members_as_percent_of_their_mean_size": 11.1}, "PBEsol with spin–orbit coupling against r²SCAN+rVV10": {"on_each_member's_sign": {"agree": 2, "disagree": 0}, "on_each_pair's_order": {"agree": 1, "disagree": 0}, "mean_difference": -0.615, "mean_absolute_difference_as_percent_of_the_mean_size": 46.2, "mean_absolute_difference_in_changes_between_members_as_percent_of_their_mean_size": 14.0}, "LDA against r²SCAN+rVV10": {"on_each_member's_sign": {"agree": 2, "disagree": 0}, "on_each_pair's_order": {"agree": 1, "disagree": 0}, "mean_difference": -0.585, "mean_absolute_difference_as_percent_of_the_mean_size": 43.9, "mean_absolute_difference_in_changes_between_members_as_percent_of_their_mean_size": 16.2}, "HSE06 against r²SCAN+rVV10": {"on_each_member's_sign": {"agree": 2, "disagree": 0}, "on_each_pair's_order": {"agree": 1, "disagree": 0}, "mean_difference": 0.305, "mean_absolute_difference_as_percent_of_the_mean_size": 22.9, "mean_absolute_difference_in_changes_between_members_as_percent_of_their_mean_size": 5.9}}}]}